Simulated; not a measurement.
{"formula": "Zr2SnC", "space_group": "P6_3/mmc", "property": "Mössbauer parameters", "of": {"nucleus": "119Sn"}, "method": {"name": "r²SCAN", "program": "dft", "known_error": "In our tests its isomer shifts missed 27 measured ones by 0.12 mm/s on average, and its splittings were typically a quarter off, and too large for tin(II)."}, "notes": ["The parameters are for atoms at rest. The splitting has the sign of eQVzz, for the excited nucleus's tabulated quadrupole moment Q of −132 mb (Stone, IAEA, INDC(NDS)-0833, 2021).", "The isomer shift is against CaSnO₃ or SnO₂, from the density at the nucleus by a straight line that is fitted to measured shifts. How well it ranks similar crystals hasn't been tested.", "Spin–orbit coupling is left out, which can move the gradients at and beside Sn. In our tests it moved some heavy elements' by next to nothing, and Bi's in Bi₂Se₃ by over half."], "structure": {"cell": {"a": 3.375, "c": 14.659}, "sites": [["Zr", "4f", "1/3", "2/3", 0.5851], ["Sn", "2c", "1/3", "2/3", 0.25], ["C", "2a", 0, 0, 0]], "relaxed_in": "r²SCAN", "starting_structure": "a calculated one from the Materials Project"}, "values": {"sites": {"Sn": {"isomer_shift_mm_per_s": 2.07, "quadrupole_splitting_mm_per_s": 2.59, "Vzz_1e21_V_per_m2": -31.2, "asymmetry": 0, "Vzz_axis": "along c"}}}, "ground_state": {"method": "r²SCAN", "program": "dft", "energy_above_hull_meV_per_atom": 0, "magnetic_order": "none"}, "notes_on_the_results": {"notes": ["By Löwdin's projections, Sn's valence shell holds 1.45 s and 2.87 p electrons, of which the p orbital along the axis of Vzz holds 1.22 electrons, and the two across it 0.82 each on average. These counts move charge from anions to cations, so they compare only between sites with like neighbours, and to about 0.03 electron. They can explain a change of tens of percent in a gradient, but no smaller one. In a few test crystals an s electron was worth about +3.6 mm/s of shift, and a p electron −0.4."]}, "run_times": {"this_property": ["r²SCAN single point with electric field gradients (8 atoms, 3,456 k-points): 5 s on 16 vCPUs (AMD EPYC).", "r²SCAN single point with electric field gradients (8 atoms, 1,805 k-points): 10 s on 4 vCPUs (AMD EPYC).", "r²SCAN single point (8 atoms, 900 k-points): 11 s on 4 vCPUs (AMD EPYC).", "Together these used 2.7 vCPU-minutes."]}}